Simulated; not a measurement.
{"formula": "RbCuVCl6", "space_group": "C2", "property": "magnetic ground state among collinear orders", "method": {"name": "r²SCAN+U+rVV10 (U = 1 eV on V)", "program": "dft", "known_error": "On oxides and halides with a U in our tests, it told rightly whether a magnet has a net moment or is an antiferromagnet in 158 of 184, missed measured ordered moments by 0.3 μB on average, and gave an order to 10 of 11 that really have none. Its competing phases and elements may have used any of our builds. Put on one zero, their energies agreed within 0.13 meV per atom in nine of ten, but about one magnetic run in fifty ended in another state."}, "notes": ["The moments are spins alone, and a site's is that within a sphere whose radius is about 0.4 of its atom's shortest bond.", "A label such as Cl1 counts that element's sites, in the structure's order.", "r²SCAN binds monovalent Cu in halides too weakly against divalent Cu and the metal, by 0.3 to 0.5 eV for each Cu atom in our tests against measurement. So it makes the real CuCl, CuBr and CuI unstable, and halides with less Cu too stable.", "With a U, an order of the d orbitals can distort a crystal far more than it really does."], "caution": "Some of these results are doubtful; see the notes after them.", "structure": {"cell": {"a": 6.554, "b": 10.41, "c": 7.192, "beta": 94.4}, "sites": [["Rb", "2a", 0, 0, 0], ["Cu", "2b", 0, 0.6966, 0.5], ["V", "2b", 0, 0.3517, 0.5], ["Cl", "4c", 0.1237, 0.5338, 0.6917], ["Cl", "4c", 0.1645, 0.2177, 0.717], ["Cl", "4c", 0.1909, 0.8479, 0.667]], "relaxed_in": "r²SCAN+U+rVV10 (U = 1 eV on V)", "starting_structure": "a calculated one from the Alexandria database"}, "values": {"magnetic_order": "ferrimagnetic", "kind_of_order_is_decided_in_this_method": false, "net_moment_μB_per_formula_unit": 1.0, "magnetisation_T": 0.048, "site_moments_μB": {"Cu": -0.58, "V": 1.72, "Cl1": -0.09, "Cl3": -0.08}, "list_of_orders": [{"order": "spins opposed in none of the V–V pairs at 6.15 Å and all at 7.19 Å", "energy_meV_per_magnetic_atom": 0.0}, {"order": "spins opposed in none of the V–V pairs at 6.15 Å and half at 7.19 Å", "energy_meV_per_magnetic_atom": 0.0}, {"order": "parallel spins on V with Cu opposed", "energy_meV_per_magnetic_atom": 0}, {"order": "spins opposed in all of the V–V pairs at 6.15 Å and all at 7.19 Å", "energy_meV_per_magnetic_atom": 0.7}]}, "ground_state": {"method": "r²SCAN+U+rVV10", "program": "dft", "energy_above_hull_meV_per_atom": 39}, "notes_on_the_results": {"notes": ["By their coarse meshes of k-points, the list's energies can be several meV off.", "The lowest orders that were compared lie within 1 meV per magnetic atom of each other, so in this method the crystal would order only below about 10 K, if at all, unless other pairs of spins couple more strongly.", "The crystal's relaxation began in space group P312 with 9 atoms in the primitive cell, and didn't keep that symmetry.", "The magnetic order is undecided, since the lowest states are too close to rank with confidence. One of them has opposed spins and no net moment, and the values are for another. Spins are opposed in all of the Cu–V pairs at 3.59 Å and in all at 3.65 Å.", "This is the lowest state found from ten collinear starts. The list's distances and energies, per Cu or V atom, are from rougher runs with fewer k-points, on the structure relaxed from parallel spins. With the full k-points, and relaxed only where that promised a gain, the best other state lies within 0.1 meV per Cu or V atom of it. The gap depends on the order: in r²SCAN+U+rVV10 and on the same k-points, another state, with opposed spins and no net moment, has a gap that is 0.06 eV wider. The list leaves out further states, from +0.7 up.", "The electrons with a U may settle in several states, and this is the lowest that a search found in this cell. The orbitals with a U have less symmetry than the starting structure, and the atoms were free to follow. A run that starts from free atoms' orbitals, with high parallel spins, ends instead in a metal. That lies 22 meV per atom above the lowest state that a search of the orbitals finds, with both on a starting guess that a learned potential had relaxed and DFT hadn't.", "The crystal has moments on Cu, which has no U, and in our tests on such compounds the gap in r²SCAN+U+rVV10 was typically a third of HSE06's."]}}